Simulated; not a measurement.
{"formula": "Ba3CaLa2Cu6O13", "space_group": "Cm", "property": "magnetic ordering temperature, exchange couplings and magnons", "method": {"name": "r²SCAN linear response, with a classical Monte Carlo", "program": "The DFT code and UppASD 6.0.2", "known_error": "On insulators it came within a fifth of the measured ordering temperature for 10 of 16 in our first test, but within a quarter for only 3 of 11 in a second, where it gave 0.5 to 5 times the measured one."}, "notes": ["These values belong to the calculated collinear order, which may well not be the real one, and another order would have others.", "The spins are turned slightly, with all the electrons free to relax, and the energy is mapped on E = −Σ J e·e over pairs of unit vectors, so a positive J favours parallel spins.", "The response is on a k-mesh of 75 points, with 262 empty bands and a smearing of 0.05 eV.", "The response leaves out the U with which the crystal was relaxed.", "The Curie–Weiss temperature is much rougher than an ordering temperature, and can have the wrong sign where couplings compete.", "A coupling's neighbours are the number of such pairs that an atom of its first site has, on average.", "With the same couplings, quantum spins S would have mean-field and Curie–Weiss temperatures (S + 1)/S times as large as these classical ones.", "On Cu, r²SCAN's magnons are probably too high, as Sr₂CuO₂Cl₂'s are by over half.", "An element's sites are numbered as they come in the structure.", "The remaining notes are on the crystal's structure and ground state.", "In our tests on ten oxides and oxychlorides of divalent Cu, the gap in r²SCAN with a U missed measured ones by 0.4 eV on average, and was from 1.0 too narrow to 0.4 too wide.", "r²SCAN+U can choose the wrong magnetic order, or give one to a crystal that really has none."], "caution": "Some of these results are doubtful; see the notes after them.", "values": {"neel_temperature_K": 196, "mean_field_temperature_K": 353, "curie_weiss_temperature_K": -303, "model_keeps_the_order": true, "magnon_bandwidth_meV": 420, "fastest_magnon_speed_km_per_s": 110, "slowest_magnon_speed_km_per_s": 23, "mean_spins_with_what_they_induce_μB": {"Cu1": 0.64, "Cu2": 0.62, "Cu3": 0.59}, "chief_couplings": [{"pair": "Cu3–Cu3", "distance_Å": 3.55, "neighbours": 1, "spins": "opposed", "J_meV": -77.2}, {"pair": "Cu3–Cu3", "distance_Å": 3.91, "neighbours": 2, "spins": "opposed", "J_meV": 0.22}, {"pair": "Cu1–Cu2", "distance_Å": 3.64, "neighbours": 1, "spins": "opposed", "J_meV": -1.6}, {"pair": "Cu1–Cu1", "distance_Å": 3.89, "neighbours": 2, "spins": "opposed", "J_meV": -16.6}, {"pair": "Cu1–Cu1", "distance_Å": 3.94, "neighbours": 1, "spins": "opposed", "J_meV": -16.6}, {"pair": "Cu1–Cu1", "distance_Å": 3.95, "neighbours": 1, "spins": "opposed", "J_meV": -23.4}, {"pair": "Cu2–Cu2", "distance_Å": 3.89, "neighbours": 2, "spins": "opposed", "J_meV": -17.1}, {"pair": "Cu2–Cu2", "distance_Å": 3.95, "neighbours": 2, "spins": "opposed", "J_meV": -20.2}, {"pair": "Cu2–Cu2", "distance_Å": 5.54, "neighbours": 4, "spins": "parallel", "J_meV": 5.2}, {"pair": "Cu1–Cu3", "distance_Å": 3.9, "neighbours": 1, "spins": "parallel", "J_meV": 0.6}, {"pair": "Cu2–Cu3", "distance_Å": 4.18, "neighbours": 1, "spins": "parallel", "J_meV": 0.8}]}, "structure": {"cell": {"a": 7.774, "b": 7.891, "c": 12.284, "beta": 107.67}, "sites": [["Ba", "2a", 0, 0, 0], ["Ba", "2a", 0.1951, 0, 0.3779], ["Ba", "2a", 0.5107, 0, 0.0115], ["Ca", "2a", 0.6905, 0, 0.3934], ["La", "2a", 0.3513, 0, 0.6899], ["La", "2a", 0.8506, 0, 0.6877], ["Cu", "4b", 0.025, 0.2505, 0.5326], ["Cu", "4b", 0.175, 0.2496, 0.8432], ["Cu", "4b", 0.3511, 0.2748, 0.2004], ["O", "2a", 0.0284, 0, 0.5476], ["O", "2a", 0.1657, 0, 0.8245], ["O", "2a", 0.5396, 0, 0.5585], ["O", "2a", 0.6666, 0, 0.8269], ["O", "2a", 0.7919, 0, 0.2288], ["O", "4b", 0.27, 0.241, 0.0456], ["O", "4b", 0.2865, 0.2505, 0.5546], ["O", "4b", 0.4159, 0.2506, 0.8244], ["O", "4b", 0.4692, 0.2074, 0.3452]], "relaxed_in": "r²SCAN+U (U = 3 eV on Cu)", "starting_structure": "a calculated one from the Alexandria database"}, "ground_state": {"method": "r²SCAN+U", "program": "dft", "energy_above_hull_meV_per_atom": 30, "magnetic_order": "antiferromagnetic"}, "notes_on_the_results": {"notes": ["In this calculation it is an insulator, with a gap of 0.38 eV. That is judged on a k-mesh, between whose points so narrow a gap may close.", "All of one atom's couplings add up to: Cu1 +89.4, Cu2 +93.9, Cu3 +80.8 meV. In such a sum each counts as positive where it favours this order. The model fades them out between 7 and 14 Å, and each sum is of the faded ones, though the chief couplings are given whole. In the model, parallel spins lie 83 meV per spin above this order, with the structure held.", "In the model this order is stable against every small turn, so no spiral, canting or other order lies lower.", "In one direction its order has next to no stiffness, since its layers or chains are hardly coupled or since couplings cancel, and a lone layer or chain of such spins never quite orders. So the Monte Carlo's figure is only an estimate: the temperature at which the order spreads across the finite sample that was simulated, or across one of its layers. Whether and where the real crystal orders would depend on its anisotropy and on quantum fluctuations, which are left out.", "The magnons are from linear spin-wave theory without anisotropy. The highest magnons lie above this calculation's gap of about 0.38 eV, though the theory assumes that they lie far below the electrons' own excitations. So their bandwidth may be far too high.", "The remaining notes are on the crystal's structure and ground state.", "Another structure of this formula, one from the Materials Project in space group Cm too but with its atoms arranged differently, lies 10 meV per atom below the crystal."]}, "run_times": {"this_property": ["r²SCAN single point (25 atoms, 48 k-points, spin-polarised, light settings): 78 s on 16 vCPUs (Intel Xeon).", "r²SCAN single point with exchange couplings (25 atoms, 75 k-points, spin-polarised): 26 min on 32 vCPUs (Intel Xeon).", "UppASD, classical Heisenberg Monte Carlo temperature scan with the model's ground state and spin waves (6 spins and 552 couplings per cell, supercells of some thousands of spins): 58 s on 16 vCPUs (AMD EPYC).", "Together these used 14 vCPU-hours."]}}